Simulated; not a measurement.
{"formula": "BaZn2Sb2", "space_group": "Pnma", "property": "relaxed structure and formation energy", "method": {"name": "r²SCAN+rVV10", "program": "dft", "known_error": "On compounds with a large volume per atom in our tests, it missed measured formation enthalpies by 0.06 eV per atom and volumes by 1.7% on average. Its competing phases and elements may have used one too. Put on one zero, their energies agreed within 0.13 meV per atom in nine of ten, but about one magnetic run in fifty ended in another state."}, "notes": ["A learned potential took the relaxation's first steps, and DFT finished it. No distortion of lower symmetry was looked for, except any that an order of spins or orbitals brings, so the crystal may be unstable against one.", "The values with spin–orbit coupling rest on a further run, with no atom moved. All the others leave it out.", "The hull is built from a list of measured and predicted phases of these elements, in the same method. Most of those were relaxed by a learned potential and then loosely by DFT, which in a few left the potential's cell as it was.", "A label such as Zn1 counts that element's sites, in the structure's order.", "The formation energy is relative to bcc Ba, hcp Zn and rhombohedral Sb."], "caution": "Some of these results are doubtful; see the notes after them.", "structure": {"cell": {"a": 10.523, "b": 4.495, "c": 11.578}, "sites": [["Ba", "4c", 0.2452, 0.25, 0.1775], ["Zn", "4c", 0.0516, 0.25, 0.8801], ["Zn", "4c", 0.0975, 0.25, 0.4513], ["Sb", "4c", 0.3501, 0.25, 0.4628], ["Sb", "4c", 0.476, 0.25, 0.8385]], "relaxed_in": "r²SCAN+rVV10", "before_relaxation": {"source": "a calculated one from the Materials Project", "space_group": "Pnma", "cell": {"a": 10.642, "b": 4.523, "c": 11.653}, "sites": [["Ba", "4c", 0.2459, 0.25, 0.1774], ["Zn", "4c", 0.0504, 0.25, 0.8805], ["Zn", "4c", 0.099, 0.25, 0.4498], ["Sb", "4c", 0.3505, 0.25, 0.462], ["Sb", "4c", 0.4771, 0.25, 0.8395]]}}, "values": {"formation_energy_eV_per_atom": -0.667, "energy_above_hull_meV_per_atom": 0, "cohesive_energy_eV_per_atom": 2.9, "band_gap_eV": 0.06, "gap_is_direct": false, "least_direct_gap_eV": 0.07, "density_g_per_cm3": 6.21, "volume_Å3_per_atom": 27.38, "magnetic_order": "none", "formation_energy_with_spin_orbit_eV_per_atom": -0.667, "band_gap_with_spin_orbit_eV": 0.0, "dimensions_of_bonding": 3, "is_polar": false, "nearest_neighbours_Å": {"Zn–Sb": 2.65, "Ba–Sb": 3.48}, "neighbours": {"Ba": "7 Sb at 3.48 to 3.73 Å and 9 Zn at 3.53 to 4.00 Å [1 more Sb at 4.46 Å]", "Zn1": "4 Sb (3 at 2.65 and 1 at 2.79 Å), 2 Zn at 3.73 Å and 5 Ba (2 at 3.89, 2 at 3.91 and 1 at 4.00 Å)", "Zn2": "4 Sb (1 at 2.66, 2 at 2.71 and 1 at 2.75 Å), 2 Zn at 3.25 Å and 4 Ba (1 at 3.53, 2 at 3.83 and 1 at 4.00 Å)", "Sb1": "4 Zn (2 at 2.65, 1 at 2.66 and 1 at 2.79 Å) and 3 Ba (1 at 3.48 and 2 at 3.50 Å)", "Sb2": "4 Zn (1 at 2.65, 2 at 2.71 and 1 at 2.75 Å) and 4 Ba (2 at 3.70 and 2 at 3.73 Å)"}, "shortest_distances_of_other_pairs_Å": {"Sb–Sb": 3.97}, "lowest_mixture_of_other_formulas": [{"formula": "BaZnSb2", "space_group": "Pnma", "share_of_atoms": 0.743, "formation_energy_eV_per_atom": -0.756, "structure_is_by_analogy": true}, {"formula": "BaZn13", "space_group": "Fm-3c", "share_of_atoms": 0.2, "formation_energy_eV_per_atom": -0.219, "structure_is_from": "the Materials Project"}, {"formula": "ZnSb", "space_group": "Pbca", "share_of_atoms": 0.057, "formation_energy_eV_per_atom": -0.055, "structure_is_from": "the Materials Project"}], "energy_above_that_mixture_meV_per_atom": -58}, "notes_on_the_results": {"notes": ["With a gap as narrow as this crystal's, r²SCAN+rVV10 can put the wrong valley lowest, as it does in Ge.", "Learned potentials relaxed some other structures of this formula and put them higher, and DFT didn't calculate them, so one may still be lower. The nearest are in space groups P-3m1 and I4/mmm, and are estimated to lie about 50 and 50 meV per atom higher.", "The relaxed crystal is itself among the listed phases, one from the Materials Project, and the Materials Project or the COD lists a sample in its space group.", "No lower state came from starting with parallel spins.", "The band gap is indirect, from a point near k = (0, 0.03, 0) to a point near k = (0.07, 0, 0). At their nearest, the two edges' k-points lie 0.06 Å⁻¹ apart. The least direct gap lies at Γ. Here k is in the reciprocal axes of the conventional cell.", "With spin–orbit coupling it has no gap, as the valence and conduction bands overlap by at least 0.03 eV.", "In r²SCAN+rVV10, a gap as narrow as this crystal's is often half the real one, or less."]}, "run_times": {"relaxation_and_ground_state": ["r²SCAN+rVV10 single point (20 atoms, 20 k-points, spin-polarised): 28 s on 4 vCPUs (AMD EPYC).", "r²SCAN+rVV10 single point, 5 runs (20 atoms): from 9 s (60 k-points) to 21 s (192 k-points) on 16 vCPUs, summing to 69 s.", "r²SCAN+rVV10 relaxation (20 atoms, 72 k-points, 5 steps): 21 s on 16 vCPUs (AMD EPYC).", "r²SCAN+rVV10 single point with band energies, 3 runs (20 atoms, 84 k-points): from 14 s (bands at 4 k-points) to 31 s (bands at 102 k-points) on 16 vCPUs (AMD EPYC), summing to 64 s.", "r²SCAN+rVV10+SOC single point with band energies, 2 runs (20 atoms, 60 k-points): 40 s (bands at 14 k-points) and 74 s (with a search for the band edges over many further k-points) on 16 vCPUs (AMD EPYC).", "Together these used 73 vCPU-minutes."]}}